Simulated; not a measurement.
{"formula": "CsCuBr2Cl", "space_group": "I4/mmm", "property": "spin–orbit splittings at the band edges", "method": {"name": "r²SCAN with spin–orbit coupling", "program": "dft", "known_error": "In our tests on 11 semiconductors with no atom heavier than tellurium, r²SCAN's split-off energies were typically 5% under the measured ones (in Carrier and Wei, arXiv:cond-mat/0403409), while its gaps are usually too narrow, and its spin splittings have had only one test against measurement (Sakano et al., arXiv:1205.3005)."}, "notes": ["The bands, and so the gap, were made self-consistent with spin–orbit coupling, with no atom moved.", "The crystal has an inversion, which with time reversal keeps every level twofold, so no band's spins are split.", "Coordinates of k are in the reciprocal axes of the conventional cell."], "caution": "The crystal's structure or ground state is in some doubt; see the notes after the results.", "values": {"r²SCAN_gap_without_the_coupling_eV": 0.12, "r²SCAN_gap_with_the_coupling_eV": 0.12, "valence_top_at": "near k = (0.35, 0, 0.02)", "conduction_bottom_at": "near k = (0.5, 0, 0)", "valence_spin_splitting_meV": 0, "valence_spin_splitting_coefficient_α_eV_Å": 0, "conduction_spin_splitting_meV": 0, "conduction_spin_splitting_coefficient_α_eV_Å": 0}, "structure": {"cell": {"a": 7.294, "c": 10.625}, "sites": [["Cs", "4d", 0, 0.5, 0.25], ["Cu", "2a", 0, 0, 0], ["Cu", "2b", 0, 0, 0.5], ["Br", "8h", 0.2306, 0.2306, 0], ["Cl", "4e", 0, 0, 0.2944]], "relaxed_in": "r²SCAN+rVV10", "starting_structure": "a calculated one from the Open Quantum Materials Database"}, "ground_state": {"method": "r²SCAN+rVV10", "program": "dft", "energy_above_hull_meV_per_atom": 0, "magnetic_order": "none"}, "notes_on_the_results": {"notes": ["Without the coupling, neither edge is a threefold level that lies clear of the other bands, so no split-off energy is given.", "The remaining notes are on the crystal's structure and ground state.", "In r²SCAN+rVV10, a gap as narrow as this crystal's is often half the real one, or less."]}, "run_times": {"this_property": ["r²SCAN single point, 2 runs (10 atoms): 9 s (75 k-points) and 11 s (5×5×5 k-mesh) on 4 vCPUs (Intel Xeon).", "r²SCAN single point with band energies, 3 runs (10 atoms, 75 k-points): from 11 s (bands at 15 k-points) to 27 s (bands at 62 k-points) on 4 vCPUs (Intel Xeon), summing to 52 s.", "r²SCAN+SOC single point with band energies (10 atoms, 75 k-points, with a search for the band edges over many further k-points): 17 s on 16 vCPUs (Intel Xeon).", "Together these used 9.3 vCPU-minutes."]}}